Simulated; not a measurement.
{"formula": "HfS2", "space_group": "Fd-3m", "property": "point defect", "of": {"defect": "Ta on Hf's site"}, "method": {"name": "HSE06 supercell at one k-point, with the atoms held where r²SCAN left them after a search in PBEsol, and corrected for its size", "program": "VASP 6.6.1, with our DFT code for the band gap and the permittivities, and pydefect 0.10.1 for the correction"}, "notes": ["Only the nearest neighbours are listed, so longer bonds may be left out.", "A shallow level's depth isn't the hybrid's own, since the model takes its mass and permittivity from the study in r²SCAN.", "Spin–orbit coupling is left out, though it is strong in the 5d shell of Ta, so any level or spin that involves that shell is less sure."], "caution": "Some of these results are doubtful; see the notes after them.", "structure": {"origin_choice": 2, "cell": {"a": 10.359}, "sites": [["Hf", "16c", 0, 0, 0], ["S", "32e", 0.246, 0.246, 0.246]], "relaxed_in": "r²SCAN", "starting_structure": "a calculated one from the Alexandria database"}, "values": {"host_band_gap_eV": 1.43, "stable_charges": [1, 0], "further_charges_may_be_stable": true, "transition_levels": [{"charges": "+1/0", "above_valence_band_eV": 1.43, "below_conduction_band_eV": 0.0, "kind": "shallow donor"}]}, "ground_state": {"method": "r²SCAN", "program": "our DFT code", "energy_above_hull_meV_per_atom": 9, "magnetic_order": "none"}, "notes_on_the_results": {"notes": ["Charges from +1 to −3 were calculated, in a supercell of 48 atoms whose images lie 10.4 Å apart. There, at one mean-value k-point, away from Γ, VASP relaxed 15 defect structures with PBEsol, and then, with r²SCAN, the best at each charge that the defect held. A relaxation stops, often at its first step in the second functional, once it is predicted to gain under 4 meV more in the first or 8 meV in the second, and that gain is counted. One that runs out of steps may have up to 50 meV left. The size correction (after Kumagai and Oba) uses a static permittivity of 34.", "VASP then ran HSE06 on four of the defect's structures and on the perfect cell, with the atoms held. Those are the states that were stable in r²SCAN or might become so, with any other spin that lay lowest in PBEsol but that neither of the two could hold, and the hybrid hasn't tested any other charge. The valence-band top is the perfect cell's highest level, moved by r²SCAN's step from its k-point to the true top, and the gap of 1.4 eV is HSE06's by our DFT code. These values leave out spin–orbit coupling, which narrows the ground state's gap by 0.05 eV.", "As the Fermi level rises through the gap, the defect's charge goes from +1 to 0. (+1/0) is shallow: no deeper state of its electron was found, and a hydrogen-like model with a calculated band mass of 0.37 free-electron masses binds it by under 0.01 eV. No negative state was found to be stable in the gap (but no starting structure put a second electron into the first one's distortion).", "Counting from the valence-band top, the study from r²SCAN's energies, in the same gap, has (+1/0) at 1.40 eV. That study's energy at a charge of 0 isn't plain r²SCAN's, whose self-interaction tends to spread a carrier. The trapped electron's energy is taken from its orbital, as calculated in the same structure without that carrier. Not all of that study's levels are settled.", "At a charge of +1, it has 6 S at 2.44 to 2.49 Å, where Hf had 6 S at 2.55 Å.", "Where Ta has a partly filled d or f shell, its levels are less sure, since its structures and spins come from semilocal functionals, and a hybrid too can misplace such a shell. At a charge of −1 the extra electrons spread widely from each of the search's usual starting structures that settled in PBEsol, whose conduction band lies too low. So two distorted starting structures were relaxed again at a k-point where that band lies 0.43 eV higher. None gave a settled structure with those electrons localised in the gap. A DX centre isn't ruled out.", "The remaining notes are on the crystal's structure and ground state.", "The crystal lies 9 meV per atom above another structure of this formula, one from the Materials Project in space group P-3m1.", "At its size, the gap in r²SCAN is typically 20 to 40% too narrow, by our tests, and can be under half the real one."], "on_the_method": {"known_error": "Twenty donors' levels were 0.13 eV from measured ones on average, but the eight deeper than 0.1 eV were 0.3 off and the worst 1.2."}}, "run_times": {"this_property": ["Our DFT code, HSE06 single point (12 atoms, 4×4×4 k-mesh): 33 s on 16 vCPUs (AMD EPYC).", "Our DFT code, r²SCAN single point with band energies (12 atoms, 4×4×4 k-mesh, bands at 4 k-points): 11 s on 4 vCPUs (AMD EPYC).", "Our DFT code, r²SCAN DFPT Γ-point phonons, permittivity and Born charges with their ground state (12 atoms, 5×5×5 k-mesh, further k-points of its own for the field's response): 56 s on 16 vCPUs (AMD EPYC).", "pydefect, finite-size charge corrections, 27 runs: 2 to 3 s each on 4 vCPUs, summing to 67 s.", "Its runs, timed or not, include those on the perfect crystal, and the semilocal search for the defect's structures."]}}